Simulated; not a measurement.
{"formula": "RbPu2Cl5", "space_group": "I4/mcm", "property": "relaxed structure and formation energy", "method": {"name": "r²SCAN+rVV10", "program": "dft", "known_error": "On compounds of Pa to Cm in our tests, with or without rVV10, it missed over 50 measured formation enthalpies by 0.07 to 0.08 eV per atom and 147 volumes by 2.2% on average."}, "notes": ["A learned potential took the relaxation's first steps, and DFT finished it. No distortion of lower symmetry was looked for, except any that an order of spins or orbitals brings, so the crystal may be unstable against one.", "The values with spin–orbit coupling rest on a further run, with no atom moved and the spins started along c. All the others leave it out. With Pa to Cm we haven't tested the coupling's effect on the formation energy against measurement, and it can differ much between functionals and between programs.", "The hull is built from a list of measured and predicted phases of these elements, in the same method. Most of those were relaxed by a learned potential and then loosely by DFT, which in a few left the potential's cell as it was.", "In our tests the cohesive energies of Th to Cm missed by up to 1 eV per atom.", "The density takes Pu's mass number as 244.", "The states at the Fermi level are averaged over about 0.1 eV.", "A label such as Cl1 counts that element's sites, in the structure's order.", "The formation energy is relative to bcc Rb, distorted δ-Pu (not its usual form, antiferromagnetic in r²SCAN+rVV10, unlike the real metal) and Cl₂ molecules.", "Our list of phases has no other structure of this formula, so none was compared.", "A partly filled 5f shell has several states in r²SCAN, and a calculation can end in one that is up to 0.1 eV per atom above the lowest, with another gap and another ranking of the magnetic orders. In our tests, r²SCAN's volumes for metals with moments on plutonium ran from 6% too small to 10% too large. In our tests, r²SCAN put plutonium's dihalides, Pu₂Cl₅ and Pu₂Br₅ 50 to 150 meV per atom below mixtures of the metal and the trihalide. That is doubtful, since a study of the phase diagram of Pu and PuCl₃ found no lower chloride (Los Alamos report LADC-5728).", "The moments on plutonium are the spins alone, without the orbital moment, which opposes the spin and is usually as large or larger. The real moments on plutonium, and their order, may be quite different, and in many such metals they vanish. With five 5f electrons plutonium's real moment is about 1 μB at most, and with six it is zero, so a larger spin here doesn't mean a larger real moment.", "Plutonium has no stable isotope, so this crystal is radioactive.", "DFT can miss strong correlation in the 5f bands of plutonium, so the real states at the Fermi level may be quite different.", "Without a U, r²SCAN+rVV10 can turn an insulating oxide or halide with moments into a metal.", "r²SCAN+rVV10 can give a metal moments that are too large, or that the real one lacks, and can choose the wrong order."], "caution": "Some of these results are doubtful; see the notes after them.", "values": {"formation_energy_eV_per_atom": -2.343, "energy_above_hull_meV_per_atom": 0, "cohesive_energy_eV_per_atom": 4.19, "band_gap_eV": 0.0, "states_at_fermi_level_per_eV_per_atom": 0.34, "unenhanced_sommerfeld_coefficient_mJ_per_K2_per_mol_of_atoms": 0.81, "density_g_per_cm3": 5.91, "volume_Å3_per_atom": 26.38, "magnetic_order": "ferromagnetic", "kind_of_order_is_decided_in_this_method": false, "net_moment_μB_per_formula_unit": 12.0, "formation_energy_with_spin_orbit_eV_per_atom": -2.28, "band_gap_with_spin_orbit_eV": 0.0, "states_at_fermi_level_with_spin_orbit_per_eV_per_atom": 0.32, "dimensions_of_bonding": 3, "is_polar": false, "nearest_neighbours_Å": {"Pu–Cl": 2.87, "Rb–Cl": 3.37}, "neighbours": {"Rb": "10 Cl (8 at 3.37 and 2 at 3.47 Å)", "Pu": "8 Cl (2 at 2.87, 2 at 2.98 and 4 at 2.99 Å) and 1 Pu at 3.27 Å", "Cl1": "4 Pu at 2.98 Å and 2 Rb at 3.47 Å", "Cl2": "3 Pu (1 at 2.87 and 2 at 2.99 Å) and 2 Rb at 3.37 Å"}, "lowest_mixture_of_other_formulas": [{"formula": "Rb2PuCl5", "space_group": "Pnma", "share_of_atoms": 0.5, "formation_energy_eV_per_atom": -2.468, "structure_is_from": "the Materials Project"}, {"formula": "Pu2Cl5", "space_group": "C2/c", "share_of_atoms": 0.438, "formation_energy_eV_per_atom": -2.505, "structure_is_from": "OQMD"}, {"formula": "Pu", "share_of_atoms": 0.062}], "energy_above_that_mixture_meV_per_atom": -13}, "structure": {"cell": {"a": 7.798, "c": 13.883}, "sites": [["Rb", "4a", 0, 0, 0.25], ["Pu", "8h", 0.1485, 0.6485, 0], ["Cl", "4c", 0, 0, 0], ["Cl", "16l", 0.1526, 0.6526, 0.3668]], "relaxed_in": "r²SCAN+rVV10", "before_relaxation": {"source": "a calculated one from the Alexandria database", "space_group": "I4/mcm", "cell": {"a": 7.801, "c": 14.923}, "sites": [["Rb", "4a", 0, 0, 0.25], ["Pu", "8h", 0.1501, 0.6501, 0], ["Cl", "4c", 0, 0, 0], ["Cl", "16l", 0.1523, 0.6523, 0.3755]]}}, "notes_on_the_results": {"notes": ["Through its 8 Cl, Pu shares faces with 5 Pu, and corners with 2 Pu. That count leaves out Rb.", "The magnetic order is undecided, since the lowest states are too close to rank with confidence."]}, "run_times": {"relaxation_and_ground_state": ["The learned potential PET-OMat, first guess at the structure, which DFT may not use (16 atoms): 8 s on 4 vCPUs (Intel Xeon).", "r²SCAN+rVV10 single point (16 atoms, 3×3×3 k-mesh, spin-polarised): 72 s on 4 vCPUs (Intel Xeon).", "r²SCAN+rVV10 single point, 19 runs (spin-polarised): from 17 s (16 atoms, 64 k-points, light settings) to 4.0 min (64 atoms, 16 k-points, light settings) on 16 vCPUs (Intel Xeon), summing to 24 min.", "r²SCAN+rVV10 relaxation, 2 runs (16 atoms, 5×5×5 k-mesh, spin-polarised): 3.7 min (5 steps) and 5.3 min (7 steps) on 16 vCPUs (Intel Xeon).", "r²SCAN+rVV10 single point with band energies, 2 runs (16 atoms, 256 k-points, spin-polarised): 1.8 min (bands at 10 k-points) and 2.4 min (bands at 70 k-points) on 16 vCPUs (Intel Xeon).", "r²SCAN+rVV10 single point with density of states (16 atoms, 75 k-points, 600-point k-mesh for the density of states, spin-polarised): 68 s on 16 vCPUs (Intel Xeon).", "r²SCAN+rVV10+SOC single point with density of states (16 atoms, 75 k-points, 600-point k-mesh for the density of states): 6.3 min on 16 vCPUs (Intel Xeon).", "Together these used 12 vCPU-hours."]}}